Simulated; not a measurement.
{"series": "Monolayers with Au as an interstitial", "what_changes": "the host", "about": "These values are gathered from the members' own records, and the series may have further members that aren't given here. A pair of members is compared in the methods that have both. The methods disagree on it if two put it in opposite orders, each by more than any stated margin, and it's otherwise too close to tell if one is within that margin. Signs are counted likewise. A percentage is null where the mean size is within the margin. Agreement between methods doesn't show that they're right.", "quantities": [{"quantity": "the neutral defect's formation energy, with every element from its own phase, in eV", "methods_and_checks": ["Plane-wave DFT, of single defects or pairs in free-standing monolayers, in cells of 72 to 252 sites at Γ, with no spin–orbit coupling. Each charge's lowest shape and spin was searched for, and charged cells are corrected to a lone defect. HSE06, r²SCAN+rVV10 and rev-vdW-DF2 are relaxed on their own lattices. The screened hybrid, whose exact exchange follows the sheet's screening, is a single point on HSE06's structure. X_Y is X on a site of Y, v a vacancy, ad an adatom and i an interstitial. The levels missed their lab check, by about 15% of the gap against 12 that were measured on substrates, and ordered those no better than chance. HSE06's type of doping was right in 24 of 26 cases. No formation energy was checked against a measurement."], "members": [{"member": "Au_i in WSe₂", "note": "At the charge 0 the same atoms were 4.4 eV lower as another defect, in HSE06, which isn't counted.", "HSE06": 6.89, "r²SCAN+rVV10": 6.67, "rev-vdW-DF2": 6.42}, {"member": "Au_i in MoTe₂", "note": "At the charge 0 the same atoms were 1.2 eV lower as another defect, in HSE06, which isn't counted.", "HSE06": 3.29, "r²SCAN+rVV10": 3.24, "rev-vdW-DF2": 3.12}], "agreement": {"margin": 0.1, "all methods": {"on_each_member's_sign": {"agree": 2, "disagree": 0}, "on_each_pair's_order": {"agree": 1, "disagree": 0}}, "r²SCAN+rVV10 against HSE06": {"on_each_member's_sign": {"agree": 2, "disagree": 0}, "on_each_pair's_order": {"agree": 1, "disagree": 0}, "mean_difference": -0.135, "mean_absolute_difference_as_percent_of_the_mean_size": 2.7, "mean_absolute_difference_in_changes_between_members_as_percent_of_their_mean_size": 4.7}, "rev-vdW-DF2 against HSE06": {"on_each_member's_sign": {"agree": 2, "disagree": 0}, "on_each_pair's_order": {"agree": 1, "disagree": 0}, "mean_difference": -0.32, "mean_absolute_difference_as_percent_of_the_mean_size": 6.3, "mean_absolute_difference_in_changes_between_members_as_percent_of_their_mean_size": 8.3}}}, {"quantity": "the (+1/0) level, in eV above the middle of each method's own gap", "methods_and_checks": ["Plane-wave DFT, of single defects or pairs in free-standing monolayers, in cells of 72 to 252 sites at Γ, with no spin–orbit coupling. Each charge's lowest shape and spin was searched for, and charged cells are corrected to a lone defect. HSE06, r²SCAN+rVV10 and rev-vdW-DF2 are relaxed on their own lattices. The screened hybrid, whose exact exchange follows the sheet's screening, is a single point on HSE06's structure. X_Y is X on a site of Y, v a vacancy, ad an adatom and i an interstitial. The levels missed their lab check, by about 15% of the gap against 12 that were measured on substrates, and ordered those no better than chance. HSE06's type of doping was right in 24 of 26 cases. No formation energy was checked against a measurement."], "members": [{"member": "Au_i in WSe₂", "note": "HSE06's gap is 2.08 eV. At the charge +1 the same atoms were 3.8 eV lower as another defect, in r²SCAN+rVV10's rough search, which isn't counted. At the charge 0 the same atoms were 4.4 eV lower as another defect, in HSE06, which isn't counted.", "HSE06": -0.6, "screened hybrid": -0.59, "r²SCAN+rVV10": -0.6, "rev-vdW-DF2": -0.55}, {"member": "Au_i in MoTe₂", "note": "HSE06's gap is 1.57 eV. At the charge +1, r²SCAN+rVV10 has another shape or spin than HSE06, and rev-vdW-DF2 starts from that. At the charge 0 the same atoms were 1.2 eV lower as another defect, in HSE06, which isn't counted.", "HSE06": -0.43, "screened hybrid": -0.37, "r²SCAN+rVV10": -0.39, "rev-vdW-DF2": -0.47}], "agreement": {"margin": 0.1, "all methods": {"on_each_member's_sign": {"agree": 2, "disagree": 0}, "on_each_pair's_order": {"agree": 0, "disagree": 0, "too_close_to_tell": 1}}, "screened hybrid against HSE06": {"on_each_member's_sign": {"agree": 2, "disagree": 0}, "on_each_pair's_order": {"agree": 1, "disagree": 0}, "mean_difference": 0.035, "mean_absolute_difference_as_percent_of_the_mean_size": 6.8, "mean_absolute_difference_in_changes_between_members_as_percent_of_their_mean_size": 29.4}, "r²SCAN+rVV10 against HSE06": {"on_each_member's_sign": {"agree": 2, "disagree": 0}, "on_each_pair's_order": {"agree": 1, "disagree": 0}, "mean_difference": 0.02, "mean_absolute_difference_as_percent_of_the_mean_size": 3.9, "mean_absolute_difference_in_changes_between_members_as_percent_of_their_mean_size": 23.5}, "rev-vdW-DF2 against HSE06": {"on_each_member's_sign": {"agree": 2, "disagree": 0}, "on_each_pair's_order": {"agree": 0, "disagree": 0, "too_close_to_tell": 1}, "mean_difference": 0.005, "mean_absolute_difference_as_percent_of_the_mean_size": 8.7, "mean_absolute_difference_in_changes_between_members_as_percent_of_their_mean_size": 52.9}}}]}